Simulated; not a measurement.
{"formula": "Pt6CuZn10", "space_group": "P-31m", "property": "relaxed structure and formation energy", "method": {"name": "r²SCAN", "program": "our DFT code", "known_error": "On alloys and other crystals with few anions or none in our tests, it missed measured formation enthalpies by 0.05 eV per atom and volumes by 1.5% on average. Its competing phases and elements may have used any of our builds. Put on one zero, their energies agreed within 0.13 meV per atom in nine of ten, but about one magnetic run in fifty ended in another state."}, "notes": ["A learned potential took the relaxation's first steps, and DFT finished it. No distortion of lower symmetry was looked for, except any that an order of spins or orbitals brings, so the crystal may be unstable against one.", "The values with spin–orbit coupling rest on a further run, with no atom moved. All the others leave it out. In our tests on six compounds, our DFT code and VASP differed by 0.01 eV per atom on average in the coupling's effect on the formation energy.", "The hull is built from a list of measured and predicted phases of these elements, in the same method. Most of those were relaxed by a learned potential and then loosely by DFT, which in a few left the potential's cell as it was.", "In our tests the cohesive energies of 22 transition metals missed by 0.4 eV per atom on average, and a compound carries its elements' errors in proportion.", "The states at the Fermi level are averaged over about 0.1 eV.", "A label such as Zn1 counts that element's sites, in the structure's order.", "The formation energy is relative to fcc Pt, fcc Cu and hcp Zn.", "Our list of phases has no other structure of this formula, so none was compared."], "values": {"formation_energy_eV_per_atom": -0.428, "energy_above_hull_meV_per_atom": 89, "cohesive_energy_eV_per_atom": 3.53, "band_gap_eV": 0.0, "states_at_fermi_level_per_eV_per_atom": 0.29, "unenhanced_sommerfeld_coefficient_mJ_per_K2_per_mol_of_atoms": 0.69, "density_g_per_cm3": 12.69, "volume_Å3_per_atom": 14.53, "magnetic_order": "none", "formation_energy_with_spin_orbit_eV_per_atom": -0.403, "band_gap_with_spin_orbit_eV": 0.0, "states_at_fermi_level_with_spin_orbit_per_eV_per_atom": 0.29, "dimensions_of_bonding": 3, "is_polar": false, "nearest_neighbours_Å": {"Pt–Zn": 2.54, "Zn–Zn": 2.6, "Cu–Zn": 2.74}, "neighbours": {"Pt": "9 Zn at 2.54 to 2.88 Å, 1 Cu at 2.82 Å and 1 Pt at 2.90 Å", "Cu": "6 Zn at 2.74 Å and 6 Pt at 2.82 Å", "Zn1": "6 Pt at 2.58 Å and 2 Zn at 2.60 Å", "Zn2": "8 Zn (2 at 2.60 and 6 at 2.79 Å) and 6 Pt at 2.88 Å", "Zn3": "5 Pt (2 at 2.54, 1 at 2.58 and 2 at 2.70 Å), 1 Cu at 2.74 Å and 4 Zn (2 at 2.79 and 2 at 2.84 Å)"}, "lowest_mixture_of_other_formulas": [{"formula": "Pt7Zn12", "space_group": "Pbam", "share_of_atoms": 0.671, "formation_energy_eV_per_atom": -0.542, "structure_is_from": "the Materials Project"}, {"formula": "PtCuZn2", "space_group": "I4/mmm", "share_of_atoms": 0.235, "formation_energy_eV_per_atom": -0.401, "structure_is_from": "Alexandria"}, {"formula": "PtZn", "space_group": "P4/mmm", "share_of_atoms": 0.094, "formation_energy_eV_per_atom": -0.632, "structure_is_from": "the Materials Project"}], "energy_above_that_mixture_meV_per_atom": 89}, "structure": {"cell": {"a": 7.411, "c": 5.193}, "sites": [["Pt", "6k", 0.3565, 0, 0.1892], ["Cu", "1a", 0, 0, 0], ["Zn", "2c", "1/3", "2/3", 0], ["Zn", "2d", "1/3", "2/3", 0.5], ["Zn", "6k", 0.292, 0, 0.677]], "relaxed_in": "r²SCAN", "before_relaxation": {"source": "a calculated one from the Alexandria database", "space_group": "P-31m", "cell": {"a": 7.51, "c": 5.263}, "sites": [["Pt", "6k", 0.3573, 0, 0.1899], ["Cu", "1a", 0, 0, 0], ["Zn", "2c", "1/3", "2/3", 0], ["Zn", "2d", "1/3", "2/3", 0.5], ["Zn", "6k", 0.2911, 0, 0.6774]]}}, "notes_on_the_results": {"notes": ["No lower state came from starting with parallel spins."]}, "run_times": {"relaxation_and_ground_state": ["The learned potential PET-MAD, first guess at the structure, which DFT may not use (17 atoms): 19 s on 4 vCPUs (Intel Xeon).", "Our DFT code, r²SCAN single point, 2 runs (17 atoms): 18 s (175 k-points, light settings) and 19 s (45 k-points, spin-polarised) on 4 vCPUs (Intel Xeon).", "Our DFT code, r²SCAN single point, 3 runs (17 atoms): from 4 s to 22 s (both of those: 175 k-points, spin-polarised, light settings) on 16 vCPUs, summing to 43 s.", "Our DFT code, r²SCAN relaxation, 2 runs (17 atoms): 6 s (175 k-points, 5 steps) and 10 s (490 k-points, 4 steps) on 16 vCPUs (AMD EPYC).", "Our DFT code, r²SCAN single point with band energies (17 atoms, 162 k-points, bands at 144 k-points): 10 s on 16 vCPUs (AMD EPYC).", "Our DFT code, r²SCAN single point with density of states (17 atoms, 96 k-points, 768-point k-mesh for the density of states): 21 s on 16 vCPUs (Intel Xeon).", "Our DFT code, r²SCAN+SOC single point with density of states (17 atoms, 96 k-points, 768-point k-mesh for the density of states): 46 s on 16 vCPUs (Intel Xeon).", "Together these used 40 vCPU-minutes."]}}